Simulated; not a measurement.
{"formula": "SrNi2Ga9", "space_group": "P6/mmm", "property": "electric field gradients and quadrupole couplings", "method": {"name": "r²SCAN", "program": "our DFT code", "known_error": "In our tests on 74 crystals, 83 quadrupole couplings of various elements lay typically 10% from the measured ones, and within 25% four times in five, though small ones can be far off."}, "notes": ["The gradients are for atoms at rest. Vzz is the tensor's principal value of largest size. A coupling is the size of eQVzz/h, for the isotope's tabulated quadrupole moment Q (Stone, IAEA, INDC(NDS)-0833, 2021). A site's number counts its element's sites in the structure's order.", "The gradient at Ni is less sure than the known error says. In our repeats of gradients over 0.3 × 10²¹ V/m² that passed our other checks, our DFT code's and VASP's sizes differed by over a quarter at 17 of 48 sites of Ni and 12 of 44 of Ir, against 4% of all others."], "caution": "Some of these results are doubtful; see the notes after them.", "structure": {"cell": {"a": 7.875, "c": 3.917}, "sites": [["Sr", "1a", 0, 0, 0], ["Ni", "2c", "1/3", "2/3", 0], ["Ga", "3f", 0.5, 0, 0], ["Ga", "6m", 0.208, 0.416, 0.5]], "relaxed_in": "r²SCAN", "starting_structure": "a calculated one from the Alexandria database"}, "values": {"sites": {"Sr": {"Vzz_1e21_V_per_m2": -0.47, "asymmetry": 0.0, "isotope": "87Sr", "quadrupole_coupling_size_MHz": 3.45, "highest_NQR_line_MHz": 0.575}, "Ni": {"Vzz_1e21_V_per_m2": -1.31, "asymmetry": 0.0, "isotope": "61Ni", "quadrupole_coupling_size_MHz": 5.14, "highest_NQR_line_MHz": 2.57}, "Ga1": {"Vzz_1e21_V_per_m2": -14.5, "asymmetry": 0.36, "Vzz_axis": "at right angles to c (towards a neighbouring Ni)", "isotope": "69Ga", "quadrupole_coupling_size_MHz": 60.1, "highest_NQR_line_MHz": 30.7}, "Ga2": {"Vzz_1e21_V_per_m2": 1.89, "asymmetry": 0.25, "Vzz_axis": "at right angles to c", "isotope": "69Ga", "quadrupole_coupling_size_MHz": 7.8, "highest_NQR_line_MHz": 3.94}}}, "ground_state": {"method": "r²SCAN", "program": "our DFT code", "energy_above_hull_meV_per_atom": 86, "magnetic_order": "none"}, "notes_on_the_results": {"notes": ["By Löwdin's projections, Ga1's p orbital along the axis of Vzz holds 0.86 electrons, and the two across it 0.62 each on average; Ga2's p orbital along the axis of Vzz holds 0.65 electrons, and the two across it 0.72 each on average. These counts move charge from anions to cations, so they compare only between sites with like neighbours, and to about 0.03 electron. In our tests such counts followed large changes of a gradient, but not always those of about 10%.", "At Sr and Ni, a coarser mesh of k-points may change the gradient by up to a quarter, or by 0.04 × 10²¹ V/m² where it is small."]}, "run_times": {"this_property": ["Our DFT code, r²SCAN single point with electric field gradients (12 atoms, 1,024 k-points): 12 s on 16 vCPUs (AMD EPYC).", "Our DFT code, r²SCAN single point with electric field gradients (12 atoms, 637 k-points): 48 s on 4 vCPUs (Intel Xeon).", "Our DFT code, r²SCAN single point (12 atoms, 637 k-points): 65 s on 4 vCPUs (Intel Xeon).", "Together these used 11 vCPU-minutes."]}}